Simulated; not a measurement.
{"series": "Liners between C54 TiSi2(001) and Mo(110)", "what_changes": "the liner, which is one sheet, a film of about 1 nm, or a few such films", "about": "These values are gathered from the members' own records, and the series may have further members that aren't given here. A pair of members is compared in the methods that have both. The methods disagree on it if two put it in opposite orders, each by more than any stated margin, and it's otherwise too close to tell if one is within that margin. Signs are counted likewise. A percentage is null where the mean size is within the margin. Agreement between methods doesn't show that they're right.", "quantities": [{"quantity": "the specific resistance at 300 K, in fΩ m²", "methods_and_checks": ["Landauer transmission at zero bias between perfect leads, by plane-wave DFT, with every method on one structure. The value is 1/G − (1/G₁ + 1/G₂)/2, where G₁ and G₂ are the ballistic conductances of the two leads alone. This method missed its lab check. On sharp joins of 27 pairs of elemental metals, the main method differed from the resistances measured in cold, mostly sputtered multilayers by a factor of 1.8 on average, with 16 too high, and several off by over threefold. A magnet counted by a quarter of the sum of its two spins' resistances. Without the 4 pairs that mix most in those samples the mean factor was 1.6. Where two pairs' measurements differ by over 75%, it ordered them rightly 83% of the time. Through a layer of h-BN it was many orders of magnitude under the one measurement, whose transferred sheet may not have been in clean contact. We found no usable measurement for a conducting liner, a residue or a compound's join."], "members": [{"member": "4 atomic planes of Ta(110)", "note": "6:15:16 cells of TiSi2:Ta:Mo, with their closest rows 1° and 0° apart and strains of up to 4.0%. In LAK: a crystal's potential in the slab strays from its bulk's by over 0.15 eV somewhere, so the slab may be too short.", "r²SCAN": 2.73, "PBEsol": 2.63, "LAK": 2.88}, {"member": "4 atomic planes of Ti(0001)", "note": "7:19:21 cells of TiSi2:Ti:Mo, with their closest rows 11° and 0° apart and strains of up to 2.9%. r²SCAN's resistance is with spin, and with moments of up to 0.7 μB at or near the film. Without spin the same structure has 4.37 fΩ m² (3% more). PBEsol and LDA lost those moments, which may be an artefact of r²SCAN, so the value without spin is the one to compare across methods. In PBEsol and LDA: some or all of the moments that the run started with faded. The largest moment between the leads is 0.7 μB in r²SCAN, 0.0 μB in PBEsol and 0.0 μB in LDA.", "r²SCAN": 4.24, "PBEsol": 3.99, "LDA": 3.9}, {"member": "7 atomic planes of N-terminated TiN(111)", "note": "7:18:20 cells of TiSi2:TiN:Mo, with their closest rows of metal or Si atoms 15° and 0° apart and strains of up to 3.1%. In r²SCAN, PBEsol and LAK: a crystal's potential in the slab strays from its bulk's by over 0.15 eV somewhere, so the slab may be too short. Other forms, in r²SCAN: 3.89 (0.02 J/m² higher).", "r²SCAN": 3.9, "PBEsol": 3.77, "LAK": 3.95}, {"member": "one sheet of graphene", "note": "7:28:21 cells of TiSi2:C:Mo, with their closest rows (zigzag in the sheet) 7° and 4° apart and strains of up to 2.9%. Other forms, in r²SCAN: 5.21 (0.03 J/m² higher).", "r²SCAN": 4.7, "PBEsol": 4.3, "LAK": 5.06}], "agreement": {"margin": 0.02, "all methods": {"on_each_member's_sign": {"agree": 4, "disagree": 0}, "on_each_pair's_order": {"agree": 6, "disagree": 0}}, "PBEsol against r²SCAN": {"on_each_member's_sign": {"agree": 4, "disagree": 0}, "on_each_pair's_order": {"agree": 6, "disagree": 0}, "mean_difference": -0.22, "mean_absolute_difference_as_percent_of_the_mean_size": 5.7, "mean_absolute_difference_in_changes_between_members_as_percent_of_their_mean_size": 16.3}, "LAK against r²SCAN": {"on_each_member's_sign": {"agree": 3, "disagree": 0}, "on_each_pair's_order": {"agree": 3, "disagree": 0}, "mean_difference": 0.187, "mean_absolute_difference_as_percent_of_the_mean_size": 4.9, "mean_absolute_difference_in_changes_between_members_as_percent_of_their_mean_size": 15.7}}}, {"quantity": "the work of adhesion (the least, where several interfaces were parted), in J/m²", "methods_and_checks": ["Plane-wave DFT, at 0 K, with the other methods as single points. Works of adhesion missed our lab check, on 12 similar pairs, nearly all with Cu. Clean cells at 0 K differed from the measurements, most of which were made hot, by 99% of their size on average (10 too high)."], "members": [{"member": "4 atomic planes of Ta(110)", "note": "6:15:16 cells of TiSi2:Ta:Mo, with their closest rows 1° and 0° apart and strains of up to 4.0%.", "r²SCAN": 4.17, "PBEsol": 4.28, "RPBE": 3.58}, {"member": "4 atomic planes of Ti(0001)", "note": "7:19:21 cells of TiSi2:Ti:Mo, with their closest rows 11° and 0° apart and strains of up to 2.9%.", "r²SCAN": 3.78, "PBEsol": 4.04, "RPBE": 3.28}, {"member": "7 atomic planes of N-terminated TiN(111)", "note": "7:18:20 cells of TiSi2:TiN:Mo, with their closest rows of metal or Si atoms 15° and 0° apart and strains of up to 3.1%.", "r²SCAN": 2.96, "PBEsol": 3.54, "RPBE": 2.31}, {"member": "one sheet of graphene", "note": "7:28:21 cells of TiSi2:C:Mo, with their closest rows (zigzag in the sheet) 7° and 4° apart and strains of up to 2.9%.", "r²SCAN+rVV10": 0.67, "rev-vdW-DF2": 0.63, "vdW-DF-cx": 0.7}], "agreement": {"margin": 0.05, "all methods": {"on_each_member's_sign": {"agree": 4, "disagree": 0}, "on_each_pair's_order": {"agree": 3, "disagree": 0}}, "PBEsol against r²SCAN": {"on_each_member's_sign": {"agree": 3, "disagree": 0}, "on_each_pair's_order": {"agree": 3, "disagree": 0}, "mean_difference": 0.317, "mean_absolute_difference_as_percent_of_the_mean_size": 8.7, "mean_absolute_difference_in_changes_between_members_as_percent_of_their_mean_size": 38.8}, "RPBE against r²SCAN": {"on_each_member's_sign": {"agree": 3, "disagree": 0}, "on_each_pair's_order": {"agree": 3, "disagree": 0}, "mean_difference": -0.58, "mean_absolute_difference_as_percent_of_the_mean_size": 15.9, "mean_absolute_difference_in_changes_between_members_as_percent_of_their_mean_size": 12.4}}}]}